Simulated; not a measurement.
{"formula": "La2Ti2O7", "space_group": "Cmc2_1", "property": "dielectric response", "method": {"name": "r²SCAN perturbation theory, at 0 K", "program": "dft", "known_error": "In our tests against measurements, in r²SCAN, electronic permittivities over 5, in transition metals' compounds, were typically 16% too high (12 crystals), and static ones over 40 were from 6 to 130% too high, the largest worst (8, mostly measured at room temperature)."}, "notes": ["The indices and the reflectance, at normal incidence, hold well below the gap and above the vibrations, and the polarisability is by Clausius and Mossotti's relation. A single permittivity is a mean over directions, and the single index and the reflectance follow from the mean electronic permittivity. The principal indices are listed lowest first, and the birefringence is their spread.", "Tensors have x along a and y in the plane of a and b, and a Born tensor is that of the atom at its site's listed position, with a row for each direction of the field. An element's sites are numbered in the structure's order.", "The listed frequencies are harmonic, at Γ and transverse, with each degenerate set given once. Stability away from Γ wasn't calculated.", "The static permittivity is for a cell that keeps its shape, so it leaves out any part from a piezoelectric strain.", "The remaining notes are on the crystal's structure and ground state.", "A real form can lie above another if it is made at high pressure or temperature. DFT can also misrank two forms, as r²SCAN puts rutile above anatase, and hcp Co above bcc.", "In a wide-gap oxide of Ti, V, Nb, Ta, Mo or W, the gap in r²SCAN is typically 0 to 15% below the measured edge of absorption, by our tests."], "caution": "The crystal's structure or ground state is in some doubt; see the notes after the results.", "values": {"static_permittivity": 58.8, "electronic_permittivity": 5.15, "ionic_permittivity": 53.6, "refractive_index": 2.27, "principal_refractive_indices": [2.216, 2.275, 2.318], "birefringence": 0.101, "reflectance_below_the_gap": 0.151, "electronic_polarisability_Å3_per_formula_unit": 19.3, "static_permittivity_tensor": [[70.7, 0, 0], [0, 60.3, 0], [0, 0, 45.3]], "electronic_permittivity_tensor": [[5.37, 0, 0], [0, 4.91, 0], [0, 0, 5.17]], "born_charges_e": [{"site": "La1", "mean": 4.22, "tensor": [[4.6, 0, 0], [0, 3.86, -0.22], [0, -0.43, 4.19]]}, {"site": "La2", "mean": 4.51, "tensor": [[4.57, 0, 0], [0, 4.31, 0.6], [0, 0.26, 4.65]]}, {"site": "Ti1", "mean": 5.51, "tensor": [[5.99, 0, 0], [0, 5.45, 0.15], [0, -0.44, 5.09]]}, {"site": "Ti2", "mean": 5.39, "tensor": [[5.76, 0, 0], [0, 4.69, -0.25], [0, -0.03, 5.71]]}, {"site": "O1", "mean": -2.9, "tensor": [[-4.76, 0, 0], [0, -1.71, -0.01], [0, 0, -2.22]]}, {"site": "O2", "mean": -2.9, "tensor": [[-4.91, 0, 0], [0, -2.04, -0.11], [0, -0.23, -1.74]]}, {"site": "O3", "mean": -2.89, "tensor": [[-2.49, 0, 0], [0, -3.21, 0.35], [0, 0.5, -2.97]]}, {"site": "O4", "mean": -2.61, "tensor": [[-2.04, 0, 0], [0, -2.35, -0.95], [0, -0.96, -3.45]]}, {"site": "O5", "mean": -2.49, "tensor": [[-1.62, 0, 0], [0, -3.15, -1.22], [0, -1.26, -2.69]]}, {"site": "O6", "mean": -3.0, "tensor": [[-2.55, 0, 0], [0, -3.08, 1.03], [0, 1.08, -3.37]]}, {"site": "O7", "mean": -2.83, "tensor": [[-2.55, 0, 0], [0, -2.76, 0.84], [0, 0.9, -3.19]]}], "infrared_active_frequencies_cm-1": [48, 59, 72, 74, 87, 93, 113, 128, 133, 140, 142, 172, 173, 182, 204, 210, 211, 217, 218, 240, 246, 261, 278, 288, 294, 304, 325, 343, 344, 362, 369, 388, 406, 410, 418, 432, 442, 463, 486, 492, 501, 534, 538, 539, 572, 609, 624, 645, 735, 774, 795, 816], "permittivity_that_each_adds": [10.4, 0.24, 2.05, 2.43, 3.34, 1.16, 1.74, 1.46, 8.23, 5.37, 0.81, 0.04, 0.4, 0.09, 0.0, 0.01, 8.72, 0.41, 0.01, 0.17, 0.01, 0.31, 0.0, 0.0, 1.15, 0.09, 0.25, 0.11, 0.23, 1.08, 0.02, 1.45, 0.0, 0.01, 0.18, 0.02, 0.13, 0.14, 0.08, 0.02, 0.0, 0.24, 0.54, 0.21, 0.02, 0.05, 0.0, 0.05, 0.09, 0.04, 0.02, 0.01], "other_optical_frequencies_cm-1": [75, 97, 142, 146, 226, 281, 325, 344, 395, 481, 518], "highest_polar_longitudinal_frequency_cm-1": 832}, "measured": ["Measured on La2Ti2O7 (P21): static permittivity 50 (ceramic).", "Measured on La2Ti2O7 ((110) layered perovskite, P21): static permittivity 47 (at microwave frequency)."], "structure": {"cell": {"a": 3.907, "b": 25.594, "c": 5.584}, "sites": [["La", "4a", 0, 0.0524, 0], ["La", "4a", 0, 0.2021, 0.4176], ["Ti", "4a", 0, 0.337, 0.4587], ["Ti", "4a", 0, 0.4391, 0.9979], ["O", "4a", 0, 0.0497, 0.5283], ["O", "4a", 0, 0.1535, 1.0007], ["O", "4a", 0, 0.2805, 0.6738], ["O", "4a", 0, 0.2977, 0.194], ["O", "4a", 0, 0.3829, 0.8102], ["O", "4a", 0, 0.4077, 0.3177], ["O", "4a", 0, 0.4889, 0.7384]], "relaxed_in": "r²SCAN", "starting_structure": "a calculated one from the Materials Project"}, "ground_state": {"method": "r²SCAN", "program": "dft", "energy_above_hull_meV_per_atom": 6, "magnetic_order": "none"}, "notes_on_the_results": {"notes": ["Of the 53.6 that the ions add to the mean permittivity, 10.4 comes from the vibration at 48 cm⁻¹ (kinetic energy 51% La, 29% O and 20% Ti), 8.72 from that at 211 cm⁻¹ (58% Ti and 41% O) and 8.23 from that at 133 cm⁻¹ (60% Ti, 24% La and 16% O). The polar vibrations' mean frequency, weighted by what each adds and taken over inverse squares, is 86 cm⁻¹.", "The lowest optical vibration's kinetic energy is 51% La, 29% O and 20% Ti, and the highest one's 80% O and 19% Ti.", "The remaining notes are on the crystal's structure and ground state.", "The crystal lies 6 meV per atom above another structure of this formula, a measured one (COD 1001022) in space group P2_1."]}, "run_times": {"this_property": ["r²SCAN DFPT Γ-point phonons, permittivity and Born charges with their ground state (22 atoms, 40 k-points, 120-point k-mesh for the field's response in a reduced basis): 14 min on 16 vCPUs (AMD EPYC)."]}}